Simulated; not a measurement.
{"formula": "MgTi2Ir2CuAl2", "space_group": "P-4m2", "property": "plasma frequency and Fermi velocity", "method": {"name": "r²SCAN", "program": "The DFT code and BoltzTraP2 26.3.1", "known_error": "In our tests on 28 metals, its plasma frequencies missed the measured ones by 13% in the median and were mostly too high, most of all in the magnets Fe and FeSn, at 1.7 and 2.6 times the measured."}, "notes": ["BoltzTraP2 interpolated the bands from 168 irreducible k-points. The sums over the Fermi surface are at 300 K, without spin–orbit coupling. The plasma frequency is Drude's, unscreened. All electrons are taken to have one mean free path λ, which isn't calculated. Correlations that make electrons heavier are left out."], "structure": {"cell": {"a": 4.337, "c": 6.159}, "sites": [["Mg", "1a", 0, 0, 0], ["Ti", "2g", 0, 0.5, 0.257], ["Ir", "1b", 0.5, 0.5, 0], ["Ir", "1d", 0, 0, 0.5], ["Cu", "1c", 0.5, 0.5, 0.5], ["Al", "2g", 0, 0.5, 0.7398]], "relaxed_in": "r²SCAN", "starting_structure": "a calculated one from the Open Quantum Materials Database"}, "values": {"plasma_frequency_eV": 2.58, "rms_fermi_velocity_1e5_m_per_s": 2.69, "resistivity_times_mean_free_path_1e-16_ohm_m2": 21.2, "lowest_plasma_frequency_eV": 2.41, "highest_plasma_frequency_eV": 2.9, "resistivity_times_mean_free_path_along_best_axis_1e-16_ohm_m2": 16.6, "resistivity_times_mean_free_path_along_worst_axis_1e-16_ohm_m2": 24.6}, "ground_state": {"method": "r²SCAN", "program": "dft", "energy_above_hull_meV_per_atom": 43, "magnetic_order": "none"}, "notes_on_the_results": {"notes": ["The plasma frequency is 2.41 eV in the ab plane and 2.90 along c, with a root mean square of 2.58. On their own k-mesh, these sums have 0.51 states per eV and atom at the Fermi level.", "The resistivity times λ is 24.6 × 10⁻¹⁶ Ω m² in the ab plane and 16.6 along c, with a harmonic mean of 21.2."]}, "run_times": {"this_property": ["r²SCAN single point with band energies, 2 runs (8 atoms, 392 k-points): 21 s (bands at 75 k-points) and 28 s (bands at 168 k-points) on 4 vCPUs (AMD EPYC).", "r²SCAN single point with band energies (8 atoms, 392 k-points, bands at 320 k-points): 13 s on 16 vCPUs (AMD EPYC).", "BoltzTraP2, band interpolation and Boltzmann transport, 2 runs (8 atoms, 4 bands): 2 s (75 irreducible k-points) and 3 s (168 irreducible k-points) on 4 vCPUs (Intel Xeon).", "Together these used 7.1 vCPU-minutes."]}}